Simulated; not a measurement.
{"formula": "TaNbVO6", "space_group": "P-31c", "property": "effective masses", "method": {"name": "r²SCAN+U without spin–orbit coupling or phonons, as the bare bands' conductivity masses, averaged over each edge's carriers at 300 K", "program": "The DFT code and BoltzTraP2 26.3.1"}, "notes": ["A carrier's mass is the harmonic mean over directions.", "The distance to the next band is the least at one k-point, among the states within 0.1 eV of the edge.", "The masses are averaged over magnetic domains.", "Spin–orbit coupling on its heavy atoms can change the masses markedly.", "The moments are held in their order, which a real crystal may have lost at 300 K. Another order, even of nearly the same energy, can halve or double a heavy mass.", "These masses can depend strongly on the U, and with the same U two codes differed by a quarter in one of our tests. Real carriers in such a crystal may hop as small polarons, which are left out.", "The remaining notes are on the crystal's structure and ground state.", "In our tests on oxides, the gap in r²SCAN with a U missed measured ones by 0.5 eV on average, and was about as often too wide as too narrow.", "r²SCAN+U can choose the wrong magnetic order, or give one to a crystal that really has none."], "caution": "Some of these results are doubtful; see the notes after them.", "structure": {"cell": {"a": 5.063, "c": 9.055}, "sites": [["Ta", "2c", "1/3", "2/3", 0.25], ["Nb", "2b", 0, 0, 0], ["V", "2d", "2/3", "1/3", 0.25], ["O", "12i", 0.0162, 0.3318, 0.1265]], "relaxed_in": "r²SCAN+U (U = 1 eV on V)", "starting_structure": "a calculated one from the Alexandria database"}, "values": {"electron_mass_mₑ": 1.6, "electron_masses_by_direction_mₑ": {"in the ab plane": 2.4, "along c": 1.0}, "electron_density_of_states_mass_mₑ": 4.1, "effective_density_of_conduction_states_at_300_K_per_cm3": 2.1e+20, "distance_to_the_next_conduction_band_of_its_spin_eV": 0.0, "hole_mass_mₑ": 9.1, "hole_masses_by_direction_mₑ": {"in the ab plane": 8.3, "along c": 11}, "hole_density_of_states_mass_mₑ": 9.8, "effective_density_of_valence_states_at_300_K_per_cm3": 7.7e+20, "distance_to_the_next_valence_band_of_its_spin_eV": 0.0}, "ground_state": {"method": "r²SCAN+U", "program": "dft", "energy_above_hull_meV_per_atom": 39, "magnetic_order": "antiferromagnetic"}, "notes_on_the_results": {"notes": ["The gap of these bands, 0.84 eV, is well under HSE06's, 1.50, but HSE06 can overstate the gaps of such compounds, so either may be the nearer.", "The magnetic cell is twice as large as the crystal's primitive cell. That folds the bands, so the next band can be the same one, brought from another wavevector."], "on_the_method": {"known_error": "We have no test on magnets or on bands as narrow as its holes', whose masses depend strongly on the functional and the U, and whose real carriers often hop as small polarons."}}, "run_times": {"this_property": ["r²SCAN+U single point with band energies, 7 runs (36 atoms, 128 k-points, spin-polarised): from 46 s (bands at 2 k-points) to 2.8 min (bands at 320 k-points) on 16 vCPUs (AMD EPYC), summing to 12 min.", "BoltzTraP2, band interpolation and Boltzmann transport (36 atoms, 24 bands, 549 irreducible k-points): 33 s on 4 vCPUs (AMD EPYC).", "Together these used 3.1 vCPU-hours."]}}